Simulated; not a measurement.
{"formula": "Cr2MnGeN", "space_group": "Pmm2", "property": "orbital make-up of the electronic states", "method": {"name": "r²SCAN, with Löwdin's projections of the states", "program": "our DFT code", "known_error": "In our tests on 61 crystals, our DFT code and VASP agreed within 0.05 eV on a centre and 1 point on a share nine times in ten, but another choice of orbitals often changes a share by 10 to 60% of itself, and typically moves a centre by 0.1 eV, or by 0.3 for an early metal's d and 0.7 for a metal's p."}, "notes": ["Our DFT code projects the states on free atoms' orbitals, made orthogonal by Löwdin's method, and our own script averages over energy, so counts and shares are approximate.", "A shell's centre is the mean energy of the middle 80% of its filled states, over all its element's atoms, and its marks are the means around their 10% and 90% points. Its count includes its share of the bonds, so a formally empty shell has one too.", "What a shell has below the lowest energy that is counted, as in the 2s bands of N, O and F, is left out, so its count can be short.", "Energies are from the Fermi level, and states are counted down to −12 eV, or −17 for Ge 4s. A shell may have gaps between its marks, so its centre is a mean and needn't be a level. Weight in a distant band can pull a mark far out, and the centre too.", "Densities of states are of both spins, and are converged to about 5%, except beside narrow peaks and in dips. Those at the Fermi level are averaged over about 0.1 eV, so beside a steep edge they take in its tail.", "The rest of the states lies in shells that aren't named, such as most elements' outer s, or in no orbital, as between the atoms. Most metals' empty p shells aren't projected on, so their neighbours' counts and shares take in part of that weight.", "The remaining notes are on the crystal's structure and ground state.", "r²SCAN can give a metal moments that are too large, or that the real one lacks, and can choose the wrong order.", "r²SCAN's large moments on Cr made several metals' volumes over 5% too large in our tests.", "r²SCAN puts the magnetic metals Cr, Fe and Co too low in energy beside many of their compounds, so this crystal's energy above the hull may be too high."], "values": {"filled_shells": {"Cr 3d": {"electrons_per_atom": 4.9, "centre_eV": -2.48, "lower_mark_eV": -5.8, "upper_mark_eV": -0.7}, "Mn 3d": {"electrons_per_atom": 5.5, "centre_eV": -3.27, "lower_mark_eV": -5.9, "upper_mark_eV": -1.1}, "Ge 4s": {"electrons_per_atom": 1.5, "centre_eV": -9.35, "lower_mark_eV": -10.4, "upper_mark_eV": -3.5}, "Ge 4p": {"electrons_per_atom": 3.3, "centre_eV": -3.57, "lower_mark_eV": -6.0, "upper_mark_eV": -0.9}, "N 2p": {"electrons_per_atom": 4.3, "centre_eV": -5.9, "lower_mark_eV": -7.4, "upper_mark_eV": -2.5}}, "states_at_the_fermi_level_per_eV_per_atom": 0.42, "mean_states_per_eV_per_atom_in_ranges_from_the_fermi_level": {"−1.5 to 0 eV": 0.6, "−0.3 to 0 eV": 0.4, "0 to 0.3 eV": 0.49, "0 to 1.5 eV": 0.6}, "shares_at_the_fermi_level_percent": {"Cr 3d": 53, "Mn 3d": 17, "Ge 4p": 16, "Ge 4s": 4, "N 2p": 2, "the rest": 7}, "states_at_the_fermi_level_per_eV_per_atom_of_its_element": {"Cr 3d": 0.55, "Mn 3d": 0.35, "Ge 4s": 0.089, "Ge 4p": 0.33, "N 2p": 0.052}}, "structure": {"cell": {"a": 3.95, "b": 4.034, "c": 4.008}, "sites": [["Cr", "1a", 0, 0, 0], ["Cr", "1b", 0, 0.5, 0.4523], ["Mn", "1c", 0.5, 0, 0.5453], ["Ge", "1d", 0.5, 0.5, 0.0036], ["N", "1a", 0, 0, 0.5016]], "relaxed_in": "r²SCAN", "starting_structure": "a calculated one from the Alexandria database"}, "ground_state": {"method": "r²SCAN", "program": "our DFT code", "energy_above_hull_meV_per_atom": 79, "magnetic_order": "antiferromagnetic"}, "notes_on_the_results": {"notes": ["Within 1.5 eV of the Fermi level the density of states, per eV and atom and averaged over about 0.1 eV, is highest (1.03) at the lower end of that range. Within 1.5 eV of the Fermi level it is lowest (0.38) at −0.10 eV.", "The remaining notes are on the crystal's structure and ground state.", "The crystal's relaxation began in space group P4/mmm with 5 atoms in the primitive cell, and didn't keep that symmetry."]}, "run_times": {"this_property": ["Our DFT code, r²SCAN single point with density of states (10 atoms, 405 k-points, 2,176-point k-mesh for the density of states, spin-polarised): 89 s on 16 vCPUs (Intel Xeon)."]}}